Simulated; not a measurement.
{"formula": "Y2GaAl", "space_group": "P2_1/m", "property": "plasma frequency and Fermi velocity", "method": {"name": "r²SCAN", "program": "The DFT code and BoltzTraP2 26.3.1", "known_error": "In our tests on 28 metals, its plasma frequencies missed the measured ones by 13% in the median and were mostly too high, most of all in the magnets Fe and FeSn, at 1.7 and 2.6 times the measured."}, "notes": ["BoltzTraP2 interpolated the bands from 768 irreducible k-points. The sums over the Fermi surface are at 300 K, without spin–orbit coupling. The plasma frequency is Drude's, unscreened. All electrons are taken to have one mean free path λ, which isn't calculated. Correlations that make electrons heavier are left out.", "These are the figures of the magnetic order that is given, and can change much with that order."], "caution": "The crystal's structure or ground state is in some doubt; see the notes after the results.", "structure": {"cell": {"a": 5.925, "b": 4.112, "c": 8.544, "beta": 108.5}, "sites": [["Y", "2e", 0.2054, 0.25, 0.4256], ["Y", "2e", 0.7151, 0.25, 0.9335], ["Ga", "2e", 0.1421, 0.25, 0.787], ["Al", "2e", 0.6419, 0.25, 0.2853]], "relaxed_in": "r²SCAN", "starting_structure": "a calculated one from the Alexandria database"}, "values": {"plasma_frequency_eV": 2.96, "rms_fermi_velocity_1e5_m_per_s": 3.75, "resistivity_times_mean_free_path_1e-16_ohm_m2": 22.3, "lowest_plasma_frequency_eV": 2.37, "highest_plasma_frequency_eV": 3.46, "resistivity_times_mean_free_path_along_best_axis_1e-16_ohm_m2": 16.5, "resistivity_times_mean_free_path_along_worst_axis_1e-16_ohm_m2": 32.3, "spin_polarisation_of_current_percent": 33}, "ground_state": {"method": "r²SCAN", "program": "dft", "energy_above_hull_meV_per_atom": 4, "magnetic_order": "ferromagnetic"}, "notes_on_the_results": {"notes": ["The plasma frequency is 3.46 eV along b, 2.93 at 10° from [101] and 2.37 at 12° from [10−1], with a root mean square of 2.96.", "The resistivity times λ is 16.5 × 10⁻¹⁶ Ω m² along b, 23.3 at 14° from [101] and 32.3 at 8° from [10−1], with a harmonic mean of 22.3.", "The mean plasma frequency is 2.41 eV for the majority spin and 1.71 eV for the minority spin, which add in squares. In these sums the two spins have 0.40 and 0.19 states per eV and atom, with root-mean-square velocities of 3.69 and 3.87 × 10⁵ m/s. With one relaxation time, the current's spin polarisation is 33%, in favour of the majority spin.", "The remaining notes are on the crystal's structure and ground state.", "DFT often gives a metal weak moments that the real one lacks, so this one's may not be real."]}, "run_times": {"this_property": ["r²SCAN single point with band energies, 5 runs (8 atoms, 420 k-points, spin-polarised): from 19 s (bands at 320 k-points) to 39 s (bands at 768 k-points) on 16 vCPUs (AMD EPYC), summing to 2.4 min.", "BoltzTraP2, band interpolation and Boltzmann transport, 3 runs (8 atoms): from 5 s (17 bands, 112 irreducible k-points) to 7 s (18 bands, 768 irreducible k-points) on 4 vCPUs (Intel Xeon), summing to 17 s.", "Together these used 40 vCPU-minutes."]}}